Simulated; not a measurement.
{"formula": "MnIr3", "space_group": "Cmmm", "property": "Bader charges", "method": {"name": "r²SCAN, with Bader's analysis of the density", "program": "our DFT code", "known_error": "In our tests on over 100 crystals, our DFT code's and VASP's mean charges of an element differed by 0.01 e in the median, and by about 0.3 e at most, in perchlorates, where our DFT code's match a calculation with all the electrons."}, "notes": ["Sites are numbered by element in the order of the structure's list, and are given only where an element's atoms differ by 0.05 e or more.", "A Bader charge is not an oxidation state: in a salt it's usually smaller, and in an alloy it also counts how the atoms share the space.", "Our own script averages the atoms' charges, and gives any maximum of the density on a bond between two like atoms of a non-metal or metalloid to those atoms.", "Electrons between the atoms, as in an electride, count as an atom's unless the density has a maximum there.", "The values leave out spin–orbit coupling.", "The remaining notes are on the crystal's structure and ground state.", "A non-collinear magnetic order, of which none was calculated, may be lower.", "r²SCAN can give a metal moments that are too large, or that the real one lacks, and can choose the wrong order."], "caution": "The crystal's structure or ground state is in some doubt; see the notes after the results.", "structure": {"cell": {"a": 5.42, "b": 7.609, "c": 2.719}, "sites": [["Mn", "2a", 0, 0, 0], ["Ir", "2b", 0.5, 0, 0], ["Ir", "4f", 0.25, 0.25, 0.5]], "relaxed_in": "r²SCAN", "starting_structure": "a calculated one from the Alexandria database"}, "values": {"mean_charges_e": {"Mn": 0.96, "Ir": -0.32}, "charges_of_unlike_sites_e": {"Ir1": -0.19, "Ir2": -0.39}, "mean_basin_volumes_Å3": {"Mn": 9.4, "Ir": 15.5}}, "ground_state": {"method": "r²SCAN", "program": "our DFT code", "energy_above_hull_meV_per_atom": 10, "magnetic_order": "antiferromagnetic"}, "notes_on_the_results": {"notes": ["The remaining notes are on the crystal's structure and ground state.", "In its magnetic order, a distortion shifts atoms by up to 0.02 Å, which is averaged out in the structure that is given."]}, "run_times": {"this_property": ["Our DFT code, r²SCAN single point with Bader charges (16 atoms, 1,152 k-points, spin-polarised): 83 s on 16 vCPUs (AMD EPYC)."]}}